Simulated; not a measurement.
{"formula": "Y6C2AsS3", "space_group": "C2/m", "property": "optical response and colour of a metal", "method": {"name": "r²SCAN", "program": "dft", "known_error": "In our tests on 21 metals, its reflectance near 633 nm missed the measured one by 4 percentage points in the median, but by 19 to 28 in copper, TiN and AuAl₂, and in an earlier test by 38 in VN."}, "notes": ["The spectrum is that of independent particles, without local fields or spin–orbit coupling. The free electrons' damping isn't calculated, but taken as 0.1 eV. The transitions between bands are smeared by 0.1 eV, and their lifetimes, which would smooth peaks and dips, are left out.", "A reflectance is a flat surface's at normal incidence, and the colour is that of its mirror reflection in daylight. They and ε are means over polarisations. The film is free-standing and has that mean ε, and the sunlight is AM1.5G. The sphere is far smaller than the wavelength, and a value for a range is a mean over photon energy. The dip is the lowest clear local minimum from 390 to 750 nm, and its place is only rough.", "The lowest plasmon is taken as the first energy at which ε₁ rises through zero with an ε₂ under 2, or under 5 if that zero is sharp. The strongest peak of energy loss can lie far higher."], "values": {"unscreened_plasma_energy_of_free_electrons_eV": 3.22, "least_unscreened_plasma_energy_over_polarisations_eV": 2.89, "polarisation_of_plasmon_and_onset": "in the direction in which the crystal conducts best", "lowest_plasmon_eV": 1.09, "interband_onset_eV": null, "width_of_clear_window_above_plasmon_eV": 0.27, "reflectance_percent": {"450 nm": 27, "550 nm": 28, "633 nm": 29, "650 nm": 29}, "permittivity_at_633_nm": {"ε1": 8.0, "ε2": 5.7}, "dip_in_reflectance": {"wavelength_nm": 400, "reflectance_percent": 24}, "interband_ε2": {"0.5 eV": 3.8, "0.75 eV": 0.62, "1 eV": 0.34, "1.25 eV": 0.41, "1.5 eV": 1.5, "2 eV": 5.7, "3 eV": 5.2, "5 eV": 7.3}, "colour_CIELAB": {"L*": 61, "a*": -1, "b*": 2, "C*": 2}, "sunlight_absorbed_by_an_opaque_piece_percent": 68, "daylight_through_a_10_nm_film_percent": 53, "width_of_hyperbolic_range_eV": 0.0, "absorption_of_a_small_sphere_in_water_um2_per_um3": {"400 to 700 nm": 11, "700 to 1350 nm": 8.6}, "mean_interband_ε2_from_800_to_2500_nm": 0.85}, "structure": {"cell": {"a": 16.885, "b": 3.82, "c": 7.826, "beta": 104.04}, "sites": [["Y", "4i", 0.1707, 0, 0.118], ["Y", "4i", 0.1767, 0, 0.564], ["Y", "4i", 0.4843, 0, 0.7386], ["C", "4i", 0.3305, 0, 0.6621], ["As", "2a", 0, 0, 0], ["S", "2c", 0, 0, 0.5], ["S", "4i", 0.3365, 0, 0.1675]], "relaxed_in": "r²SCAN", "starting_structure": "a calculated one from the Alexandria database"}, "ground_state": {"method": "r²SCAN", "program": "dft", "energy_above_hull_meV_per_atom": 34, "magnetic_order": "none"}, "notes_on_the_results": {"notes": ["The free electrons' plasma energy is 3.22 eV (3.5 along b, 3.3 at 39° from c and 2.9 at 25° from a). The plasmon is given for light polarised in the direction in which the crystal conducts best. With the transitions between bands, the lowest plasmon lies at 1.09 eV, where that polarisation's ε₁ rises through zero and ε₂, with the free electrons' part, is 1.2.", "Up to 8 eV, the mean ε₂ of the transitions between bands has local peaks of 6.4 at 2.5 eV and 8.1 at 6.1 eV. For light polarised in the direction in which the crystal conducts best, the ε₂ of the transitions between bands is already over 1 at 0.3 eV, the lowest energy that is looked at, so no onset is given. But it falls under 1 higher up. Counting only energies below 5 eV, it stays there longest from 0.34 eV, and that stretch ends at 1.36 eV. It stays under 1 from the plasmon up to 1.36 eV, which is a clear window of 0.27 eV.", "At 633 nm, depending on the polarisation, the reflectance runs from 28 to 30%, a contrast of 2 points.", "Between 0.5 and 5 eV, a small sphere of it in water absorbs with its most prominent peak at 0.94 eV, where its cross-section for each volume is 56 μm² per μm³ and ε is −3.3 + 1.5i for the polarisation that absorbs most. The sphere's plasmon needs ε₁ near −3.5 and a small ε₂.", "From 6.97 eV to 7.54 eV, ε₁ is negative for one polarisation and positive for another. But to count as hyperbolic it has to be larger in size than ε₂ in both, and no such range is 0.05 eV wide. Within that stretch it comes nearest at 7.30 eV, where ε is −1.2 + 7.4i at 47° from c and 1.3 + 7.9i at 33° from a."]}, "run_times": {"this_property": ["r²SCAN single point with independent-particle optics (12 atoms, 288 k-points, 144-point k-mesh for the optics, 156 bands, k·p interpolation between the k-points): 56 s on 16 vCPUs (AMD EPYC)."]}}